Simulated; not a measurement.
{"material": "amorphous Co₆₀B₂₉Al₁₁", "nominal_atomic_percent": {"Al": 11.0, "B": 29.0, "Co": 60.0}, "how_its_cells_were_made": "The learned potential PET-OMat-S 1.0 cooled 4 melts of about 100 atoms (starting temperature 2500 to 2800 K) at 70 to 76 K/ps, with its pressure corrected to DFT's, to 45% of their starting temperature, and then to 300 K in a few ps. VASP, in r²SCAN at one k-point, with collinear spin from a ferromagnetic start, then relaxed each glass's atoms and volume at 0 K. So fast a quench leaves more disorder than a real glass has, and the composition may really crystallise or unmix.", "cell": "Number 1 of 4. One cell's values scatter about the glass's.", "atoms_in_the_cell": {"Al": 11, "B": 29, "Co": 60}, "structure": {"method": "A learned potential's quench, relaxed in r²SCAN by VASP.", "cubic_cell_side_angstrom": 9.819, "positions_angstrom": {"Al": [[5.82, 0.72, 0.63], [0.28, 2.75, 8.02], [0.54, 8.49, 5.65], [7.74, 1.47, 3.89], [3.29, 6.59, 8.67], [9.8, 1.66, 5.4], [0.9, 4.98, 9.18], [1.81, 0.89, 9.6], [4.01, 6.97, 4.47], [0.17, 2.89, 1.1], [7.99, 3.78, 5.58]], "B": [[9.19, 6.06, 7.95], [0.58, 4.98, 3.91], [7.8, 7.79, 6.11], [6.14, 5.23, 8.53], [4.4, 3.35, 0.37], [9.76, 9.12, 9.05], [7.43, 3.44, 2.92], [6.51, 9.64, 4.6], [4.62, 4.7, 5.43], [0.85, 7.38, 1.95], [2.55, 9.64, 1.6], [1.43, 2.94, 4.23], [5.69, 8.36, 3.84], [4.74, 7.41, 0.78], [3.9, 6.69, 2.16], [4.61, 8.31, 7.66], [3.6, 3.39, 1.9], [1.38, 6.14, 5.15], [5.74, 2.05, 7.58], [6.34, 4.88, 2.71], [2.82, 6.02, 6.23], [2.21, 9.71, 6.99], [6.62, 7.52, 0.92], [7.4, 6.02, 1.7], [3.24, 0.52, 3.16], [8.69, 0.13, 1.58], [2.17, 2.85, 5.78], [8.33, 0.06, 8.06], [8.21, 2.75, 9.45]], "Co": [[7.87, 4.21, 1.06], [5.84, 8.25, 6.05], [3.11, 8.06, 6.38], [5.9, 3.44, 4.36], [7.69, 7.87, 4.23], [4.03, 9.17, 9.45], [6.1, 1.45, 5.7], [6.29, 3.21, 9.26], [2.41, 4.34, 7.31], [0.62, 9.19, 1.15], [8.93, 7.98, 7.66], [1.83, 3.86, 2.52], [5.84, 6.9, 2.62], [2.19, 0.72, 5.18], [6.25, 9.8, 8.06], [9.46, 9.52, 3.5], [9.0, 6.13, 5.78], [6.31, 5.87, 4.94], [3.13, 5.18, 0.92], [7.79, 1.91, 7.59], [2.69, 4.55, 4.84], [3.55, 2.45, 3.81], [8.6, 7.62, 1.91], [0.1, 5.42, 1.76], [4.77, 6.18, 6.87], [8.06, 9.74, 5.96], [4.33, 4.92, 3.11], [5.47, 1.15, 3.17], [0.1, 7.0, 3.78], [4.14, 2.8, 6.19], [7.72, 1.86, 1.54], [7.9, 6.29, 9.55], [1.16, 6.53, 7.2], [5.64, 3.13, 1.89], [0.27, 7.14, 9.73], [7.78, 8.86, 9.8], [6.95, 9.26, 2.4], [1.75, 8.48, 8.53], [5.81, 7.39, 8.89], [4.29, 4.28, 8.5], [9.15, 1.07, 9.61], [4.21, 0.38, 6.94], [1.38, 1.33, 2.76], [0.37, 0.42, 7.38], [9.39, 3.22, 3.46], [2.36, 1.85, 7.45], [4.37, 8.9, 2.21], [8.16, 5.33, 3.46], [2.17, 6.19, 3.02], [2.59, 7.65, 0.97], [2.36, 3.18, 9.76], [7.15, 6.29, 7.2], [5.62, 5.37, 0.66], [8.27, 4.32, 8.12], [4.24, 1.79, 8.82], [6.06, 4.01, 6.87], [4.31, 9.58, 4.66], [1.98, 8.69, 3.38], [3.65, 1.47, 1.4], [0.49, 4.16, 5.84]]}}, "density": {"method": "The volume that VASP's r²SCAN gave after the learned potential's quench.", "known_error": "Against 31 measured amorphous metals it was 3% high on average, and its root-mean-square error in a change was 9%.", "g_per_cm3": 7.27}}